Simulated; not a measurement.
{"formula": "BaS3", "space_group": "P2_12_12", "property": "lattice thermal conductivity", "of": {"temperature_K": 300}, "method": {"name": "the phonons' Boltzmann equation with three-phonon, four-phonon and isotope scattering, and wave-like tunnelling between branches, on forces from r²SCAN+rVV10", "program": "The DFT code, phono3py 4.13 and FourPhonon 1.3, with our own scripts for the force constants", "known_error": "In our test of r²SCAN near 300 K on 7 crystals with such strongly damped phonons, it was typically a factor of 1.4 from the measured value, and mostly too low."}, "notes": ["The conductivity is a mean over directions, for the perfect lattice as it is at 0 K, whether or not that survives to this temperature.", "The force constants were fitted to the forces in 86 randomly displaced supercells, with Born charges found by perturbation theory with r²SCAN.", "The strongest bonds set the cubic forces' share, which says little of a loosely held atom.", "The carriers' medians are weighted by the heat that each mode carries, and that of the free path needn't be the product of the other two. These medians follow whichever modes still carry the heat, so more scattering can raise them.", "Branches are counted from the lowest at each wavevector.", "The phonons' mesh has 539 wavevectors, and a listed mode's share of the heat is that of all its equivalent wavevectors together. The modes nearest Γ also stand for the longer waves that the mesh misses, so their shares, and those of the lowest frequencies, depend on the mesh.", "Tunnelling between branches is in the conductivity, and is left out of the shares of the heat and of the medians.", "The grains' walls are taken to scatter every phonon. The values by axis within one grain have the bulk crystal's tunnelling.", "An element's sites are numbered in the order in which the structure lists them.", "Wavevectors q are in the reciprocal axes of the conventional cell.", "The remaining notes are on the crystal's structure and ground state.", "A real form can lie above another if it is made at high pressure or temperature. DFT can also misrank two forms, as r²SCAN puts rutile above anatase, and hcp Co above bcc.", "The gap in r²SCAN+rVV10 is typically 20 to 30% too narrow, by our tests."], "caution": "Some of these results are doubtful; see the notes after them.", "values": {"conductivity_W_per_m_K": 0.97, "conductivity_by_axis_W_per_m_K": {"a": 0.99, "b": 0.95, "c": 0.98}, "isotopically_pure_conductivity_W_per_m_K": 0.97, "conductivity_in_100_nm_grains_W_per_m_K": 0.79, "conductivity_by_axis_within_one_100_nm_grain_W_per_m_K": {"a": 0.78, "b": 0.79, "c": 0.81}, "frequency_below_which_heat_is_carried_in_100_nm_grains_cm-1": {"50%": 43, "90%": 122}, "percent_of_heat_by_the_lowest_three_branches_in_100_nm_grains": 59, "lattice_thermal_diffusivity_mm2_per_s": 0.68, "isochoric_heat_capacity_MJ_per_m3_K": 1.43, "heat_carriers": {"median_free_path_nm": 14, "median_speed_km_per_s": 2.1, "median_lifetime_ps": 5.8, "percent_of_heat_capacity_that_carries_half_the_heat": 0.67}, "frequency_below_which_heat_is_carried_cm-1": {"50%": 35, "90%": 106}, "percent_of_heat_by_frequency_cm-1": {"0 to 20": 11, "20 to 40": 45, "40 to 60": 22, "60 to 80": 9, "80 to 100": 3, "100 to 120": 3, "120 to 140": 2, "140 to 160": 1, "over 160": 5}, "percent_of_heat_by_branch": {"1": 17, "2": 24, "3": 25, "4": 8, "5": 2, "6": 1, "7 to 48": 22}, "modes_that_carry_the_most_heat": [{"branch": 3, "at": "q = (1/7, 0, 0)", "equivalent_wavevectors": 2, "frequency_cm-1": 24, "speed_km_per_s": 4.2, "lifetime_ps": 37, "percent_of_heat": 5.5}, {"branch": 3, "at": "q = (0, 1/7, 0)", "equivalent_wavevectors": 2, "frequency_cm-1": 21, "speed_km_per_s": 4.3, "lifetime_ps": 29, "percent_of_heat": 3.6}, {"branch": 3, "at": "q = (0, 0, 1/11)", "equivalent_wavevectors": 2, "frequency_cm-1": 27, "speed_km_per_s": 4.3, "lifetime_ps": 19, "percent_of_heat": 3.3}, {"branch": 3, "at": "q = (0, 1/7, 1/11)", "equivalent_wavevectors": 4, "frequency_cm-1": 31, "speed_km_per_s": 3.8, "lifetime_ps": 15, "percent_of_heat": 3.2}, {"branch": 2, "at": "q = (1/7, 0, 1/11)", "equivalent_wavevectors": 4, "frequency_cm-1": 22, "speed_km_per_s": 2.5, "lifetime_ps": 27, "percent_of_heat": 2.5}, {"branch": 3, "at": "q = (1/7, 1/7, 0)", "equivalent_wavevectors": 4, "frequency_cm-1": 30, "speed_km_per_s": 3.9, "lifetime_ps": 11, "percent_of_heat": 2.4}, {"branch": 3, "at": "q = (1/7, 1/7, 1/11)", "equivalent_wavevectors": 8, "frequency_cm-1": 38, "speed_km_per_s": 3.6, "lifetime_ps": 6.8, "percent_of_heat": 2.2}, {"branch": 2, "at": "q = (1/7, 1/7, 0)", "equivalent_wavevectors": 4, "frequency_cm-1": 19, "speed_km_per_s": 2.4, "lifetime_ps": 27, "percent_of_heat": 2.2}], "heat_capacity_weighted_anharmonic_linewidth_percent_of_frequency": 5.2, "cubic_forces_at_classical_thermal_displacements_percent_of_harmonic": 24, "four_phonon_percent_of_heat_carrying_phonons_scattering": 13, "tunnelling_percent_of_conductivity": 17}, "structure": {"cell": {"a": 8.424, "b": 9.987, "c": 5.043}, "sites": [["Ba", "2a", 0, 0, 0.0142], ["Ba", "2b", 0, 0.5, 0.9727], ["S", "4c", 0.1861, 0.2092, 0.5925], ["S", "4c", 0.2447, 0.0076, 0.5308], ["S", "4c", 0.2499, 0.2491, 0.9857]], "relaxed_in": "r²SCAN+rVV10", "starting_structure": "a calculated one from the Materials Project"}, "ground_state": {"method": "r²SCAN+rVV10", "program": "dft", "energy_above_hull_meV_per_atom": 59, "magnetic_order": "none"}, "notes_on_the_results": {"notes": ["The conductivity would be 14% higher without four-phonon scattering, and unchanged in the relaxation-time approximation.", "Our own correction for the longest sound waves, which phono3py's mesh samples poorly, gives 12% of the conductivity.", "Tunnelling isn't calculated again for the mean values without four-phonon scattering, with one isotope of each element and in grains, but is held at 0.16 W/(m K).", "By the fitted force constants, the lowest optical mode at Γ is 39 cm⁻¹, moving the atoms mostly along c, with 84% of its kinetic energy on Ba (59% on Ba2 and 25% on Ba1) and 16% on S (10% on S2); and the lowest mode of the waves that double the cell, at q = (0, 1/2, 0), is 30 cm⁻¹, moving the atoms mostly along c, with 73% of its kinetic energy on Ba (43% on Ba2 and 30% on Ba1) and 27% on S (11% on S2). Under 40 cm⁻¹ the fit can be off by tens of cm⁻¹, and can hide a weak instability.", "At 300 K its phonons are strongly damped. Heat then also shifts their frequencies, which is left out, and can change the value by a third or more.", "A separate calculation of its harmonic spectrum, by frozen waves, found no imaginary mode at its own wavevectors.", "The remaining notes are on the crystal's structure and ground state.", "The crystal lies 59 meV per atom above another structure of this formula, one from the Materials Project in space group P-42_1m."]}, "run_times": {"this_property": ["Drawing of randomly displaced supercells: 1 s on 4 vCPUs (AMD EPYC).", "r²SCAN+rVV10 single point, 90 runs: from 9 s (64 atoms, 4 k-points) to 37 s (80 atoms, 9 k-points) on 16 vCPUs, summing to 24 min.", "r²SCAN DFPT permittivity and Born charges with their ground state (16 atoms, 48 k-points, further k-points of its own for the field's response): 50 s on 16 vCPUs (AMD EPYC).", "phono3py and FourPhonon, phonon Boltzmann transport with three-phonon scattering and randomly sampled four-phonon processes, after a fit of force constants to given forces (16 atoms, 539 three-phonon q-points): 3.9 min on 16 vCPUs (AMD EPYC).", "Together these used 7.6 vCPU-hours."]}}